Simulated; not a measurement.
{"formula": "Zr3Ni2Ru", "space_group": "P4/mmm", "property": "Mössbauer parameters", "of": {"nucleus": "99Ru"}, "method": {"name": "r²SCAN", "program": "dft", "known_error": "In our tests its isomer shifts missed 11 measured ones by 0.06 mm/s on average, of a range of 1.9."}, "notes": ["The parameters are for atoms at rest. Velocities are for the γ ray of 89.4 keV. The coupling is eQVzz, for the excited level's tabulated quadrupole moment Q of +231 mb (Stone, IAEA, INDC(NDS)-0833, 2021).", "The isomer shift is against Ru metal, from the density at the nucleus by a straight line that is fitted to the measured shifts of 11 sites. Four of those are complex ions, which we calculated in salts of our own choice. We haven't compared this nucleus's calculated couplings with measured ones."], "structure": {"cell": {"a": 3.2, "c": 9.772}, "sites": [["Zr", "1a", 0, 0, 0], ["Zr", "2g", 0, 0, 0.3301], ["Ni", "2h", 0.5, 0.5, 0.1748], ["Ru", "1d", 0.5, 0.5, 0.5]], "relaxed_in": "r²SCAN", "starting_structure": "a calculated one from the Alexandria database"}, "values": {"sites": {"Ru": {"isomer_shift_mm_per_s": 0.02, "quadrupole_coupling_mm_per_s": 0.03, "Vzz_1e21_V_per_m2": 0.41, "asymmetry": 0, "Vzz_axis": "along c"}}}, "ground_state": {"method": "r²SCAN", "program": "dft", "energy_above_hull_meV_per_atom": 102, "magnetic_order": "none"}, "notes_on_the_results": {"notes": ["By Löwdin's projections, Ru's d orbitals hold 7.42 electrons, and dxy + dx²−y² − (dxz + dyz)/2 − dz² is −0.01, with z along the axis of Vzz. These counts move charge from anions to cations, so they compare only between sites with like neighbours, and to about 0.03 electron. A positive imbalance makes Vzz more positive, but uneven p orbitals, which aren't counted, often outweigh it."]}, "run_times": {"this_property": ["r²SCAN single point with electric field gradients (6 atoms, 3,888 k-points): 20 s on 16 vCPUs (Intel Xeon).", "r²SCAN single point with electric field gradients (6 atoms, 1,960 k-points): 50 s on 4 vCPUs (Intel Xeon).", "r²SCAN single point (6 atoms, 864 k-points): 21 s on 4 vCPUs (Intel Xeon).", "Together these used 10 vCPU-minutes."]}}